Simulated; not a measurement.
{"formula": "MgHg(SeO4)2", "space_group": "C2/m", "property": "electric field gradients and quadrupole couplings", "method": {"name": "r²SCAN", "program": "dft", "known_error": "These runs use's own PAW data, which differ from the ground state's."}, "notes": ["The gradients are for atoms at rest. Vzz is the tensor's principal value of largest size. A coupling is the size of eQVzz/h, for the isotope's tabulated quadrupole moment Q (Stone, IAEA, INDC(NDS)-0833, 2021). A site's number counts its element's sites in the structure's order.", "Spin–orbit coupling is left out, which can move the gradients at and beside Hg. In our tests it moved some heavy elements' by next to nothing, and Bi's in Bi₂Se₃ by over half.", "We haven't compared a gradient at Hg with measurement, so the known error doesn't cover it.", "The remaining notes are on the crystal's structure and ground state.", "The gap in r²SCAN is typically 20 to 30% too narrow, by our tests."], "values": {"sites": {"Mg": {"Vzz_1e21_V_per_m2": -0.99, "asymmetry": 0.36, "isotope": "25Mg", "quadrupole_coupling_size_MHz": 4.78, "highest_NQR_line_MHz": 1.4}, "Hg": {"Vzz_1e21_V_per_m2": -32.9, "asymmetry": 0.41, "Vzz_axis": "towards a neighbouring O", "isotope": "201Hg", "quadrupole_coupling_size_MHz": 308, "highest_NQR_line_MHz": 158}, "Se": {"Vzz_1e21_V_per_m2": 2.16, "asymmetry": 0.5}, "O1": {"Vzz_1e21_V_per_m2": 17.6, "asymmetry": 0.17, "isotope": "17O", "quadrupole_coupling_size_MHz": 10.9, "highest_NQR_line_MHz": 3.26}, "O2": {"Vzz_1e21_V_per_m2": 17.2, "asymmetry": 0.59, "isotope": "17O", "quadrupole_coupling_size_MHz": 10.6, "highest_NQR_line_MHz": 3.01}, "O3": {"Vzz_1e21_V_per_m2": 17.1, "asymmetry": 0.23, "isotope": "17O", "quadrupole_coupling_size_MHz": 10.6, "highest_NQR_line_MHz": 3.15}}}, "structure": {"cell": {"a": 8.435, "b": 5.574, "c": 7.166, "beta": 94.19}, "sites": [["Mg", "2a", 0, 0, 0], ["Hg", "2c", 0, 0, 0.5], ["Se", "4i", 0.3462, 0, 0.7758], ["O", "4i", 0.2305, 0, 0.9459], ["O", "4i", 0.2533, 0, 0.5631], ["O", "8j", 0.0391, 0.2594, 0.2128]], "relaxed_in": "r²SCAN", "starting_structure": "a calculated one from the Alexandria database"}, "ground_state": {"method": "r²SCAN", "program": "dft", "energy_above_hull_meV_per_atom": 0, "magnetic_order": "none"}, "run_times": {"this_property": ["r²SCAN single point with electric field gradients (12 atoms, 240 k-points): 15 s on 4 vCPUs (Intel Xeon)."]}}